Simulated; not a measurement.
{"formula": "Ca3Pd7Cu2", "space_group": "R-3m", "property": "Bader charges", "method": {"name": "r²SCAN, with Bader's analysis of the density", "program": "our DFT code", "known_error": "In our tests on over 100 crystals, our DFT code's and VASP's mean charges of an element differed by 0.01 e in the median, and by about 0.3 e at most, in perchlorates, where our DFT code's match a calculation with all the electrons."}, "notes": ["Sites are numbered by element in the order of the structure's list, and are given only where an element's atoms differ by 0.05 e or more.", "A Bader charge is not an oxidation state: in a salt it's usually smaller, and in an alloy it also counts how the atoms share the space.", "Our own script averages the atoms' charges, and gives any maximum of the density on a bond between two like atoms of a non-metal or metalloid to those atoms.", "Electrons between the atoms, as in an electride, count as an atom's unless the density has a maximum there."], "structure": {"cell": {"a": 5.381, "c": 25.535}, "sites": [["Ca", "3a", 0, 0, 0], ["Ca", "6c", 0, 0, 0.1397], ["Pd", "3b", 0, 0, 0.5], ["Pd", "18h", 0.1658, 0.8342, 0.2533], ["Cu", "6c", 0, 0, 0.3334]], "relaxed_in": "r²SCAN", "starting_structure": "a calculated one from the Alexandria database"}, "values": {"mean_charges_e": {"Ca": 1.41, "Pd": -0.61, "Cu": 0.02}, "charges_of_unlike_sites_e": {"Ca1": 1.45, "Ca2": 1.39, "Pd1": -0.66, "Pd2": -0.6}, "mean_basin_volumes_Å3": {"Ca": 13.7, "Pd": 20.6, "Cu": 14.0}}, "ground_state": {"method": "r²SCAN", "program": "our DFT code", "energy_above_hull_meV_per_atom": 10, "magnetic_order": "none"}, "run_times": {"this_property": ["Our DFT code, r²SCAN single point with Bader charges (12 atoms, 500 k-points): 59 s on 4 vCPUs (Intel Xeon)."]}}